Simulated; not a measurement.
{"formula": "La3Si2", "space_group": "P4/mbm", "property": "relaxed structure and ground state", "method": {"name": "SCAN", "program": "VASP 6.6.1", "in_general": "The crystal is relaxed with density functional theory in VASP, a plane-wave PAW code, using SCAN, a meta-GGA functional, with spin. DFT starts from a learned potential's guess (PET-MAD or PET-OMat) where that lies near the starting structure, and from the starting structure too where the guess goes far. A few collinear magnetic orders are tried wherever a moment survives, and the relaxation keeps the starting symmetry unless such an order lowers it. All this is at 0 K, for perfectly ordered crystals, without zero-point energy, spin–orbit coupling, a Hubbard U or long-range dispersion forces. VASP gives the energies, forces and stresses, and our own optimiser moves the atoms and the cell, with the stress corrected for the finite cutoff."}, "structure": {"cell": {"a": 7.935, "c": 4.456}, "sites": [["La", "2a", 0, 0, 0], ["La", "4h", 0.1758, 0.6758, 0.5], ["Si", "4g", 0.3913, 0.8913, 0]], "relaxed_in": "SCAN", "starting_structure": "a calculated one from the Materials Project", "before_relaxation": {"space_group": "P4/mbm", "cell": {"a": 7.956, "c": 4.459}, "sites": [["La", "2a", 0, 0, 0], ["La", "4h", 0.1759, 0.6759, 0.5], ["Si", "4g", 0.391, 0.891, 0]]}}, "values": {"volume_Å3_per_atom": 28.05, "density_g_per_cm3": 5.6, "formation_energy_eV_per_atom": -0.679, "band_gap_eV": 0.0, "magnetic_order": "ferromagnetic", "net_spin_moment_μB_per_formula_unit": 0.83, "largest_atomic_spin_moment_μB": 0.14}, "notes_on_the_results": {"notes": ["Relaxed La₃Si₂: space group P4/mbm, 10 atoms in the primitive cell, 28.05 Å³ per atom, 5.60 g/cm³", "Neighbours: La1 has 4 Si at 3.22 Å and 8 La at 3.68 Å. La2 has 6 Si (4 at 3.22 and 2 at 3.29 Å) and 5 La (4 at 3.68 and 1 at 3.95 Å). Si has 1 Si at 2.44 Å and 8 La (6 at 3.22 and 2 at 3.29 Å).", "Formation energy: −0.679 eV per atom, from double hcp La (space group P6_3/mmc) and Si (space group Fd-3m).", "Magnetism: ferromagnetic, with a net moment of 0.83 μB per formula unit (μ₀M = 0.069 T). The moments within atomic spheres, whose radii are about 0.4 of each atom's shortest bond and so grow with it, are La1 0.14, La2 0.10 μB. DFT often gives a metal weak moments that the real one lacks, so these may not be real.", "This is the lowest state found from eight collinear starts. On the structure relaxed from parallel spins, rougher runs with fewer k-points give the states these energies in meV per La: parallel, −7.1; no moments, 0. With each relaxed and with the full k-points, the best other state lies 7.1 meV per La higher.", "Band gap (SCAN): none, so it is a metal. The density of states at the Fermi level, averaged over about 0.1 eV, is 0.72 per eV per atom. Its spin polarisation is 40%, in favour of the majority spin."]}, "run_times": {"this_calculation": ["VASP, SCAN single point, 10 runs: from 2.6 min (10 atoms, 108 k-points, light settings) to 86 min (20 atoms, 54 k-points, spin-polarised, light settings) on 4 vCPUs (AMD EPYC), summing to 2.8 h.", "VASP, SCAN single point, 2 runs (spin-polarised): 17 min (10 atoms, 160 k-points) and 30 min (20 atoms, 54 k-points, light settings) on 16 vCPUs.", "The learned potential PET-OMat, finite-difference Hessian to precondition DFT's relaxation, 2 runs (10 atoms): 9 to 10 s each on 4 vCPUs (AMD EPYC).", "VASP, SCAN relaxation (10 atoms, 72 k-points, 4 steps): 7.8 min on 4 vCPUs (AMD EPYC).", "VASP, SCAN relaxation (10 atoms, 72 k-points, spin-polarised, 4 steps): 8.9 min on 16 vCPUs (AMD EPYC).", "VASP, SCAN single point with band energies (10 atoms, 160 k-points, bands at 54 k-points, spin-polarised): 6.6 min on 16 vCPUs (AMD EPYC).", "Together these used 29 vCPU-hours."]}}